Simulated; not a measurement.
{"conductor": "Os (hcp)", "space_group": "P6_3/mmc (194)", "shape": "a free-standing (0001) film", "atoms_in_the_bare_cut's_repeat": "Os5", "cover_on_the_upper_face": "O", "nominal_thickness_nm_at_r²SCAN's_lattice": 1.08, "series": ["The (0001) films of Os (hcp), with O on the upper face", "Covers on the 1.08 nm (0001) film of Os (hcp)"], "about": "The ballistic conductance counts the channels that are open along the current, with the atoms at rest. It's the most that this perfect periodic structure could pass, with ideal contacts, and isn't a resistivity: a real line conducts far less once it's longer than a mean free path, and roughness can scatter its surface's states most.", "method": "Plane-wave PAW DFT in VASP, in r²SCAN, PBEsol, RPBE and PBEsol+SOC, at 450 eV, with the datasets O and Os, about 13 Å of vacuum and no dipole correction. The structure is r²SCAN's, and in PBEsol and RPBE it's scaled evenly to that method's own bulk volume, without being relaxed again. PBEsol+SOC adds spin–orbit coupling to PBEsol's converged potential, without further self-consistency. The self-consistent run, which gives the work function, has a Gaussian smearing of 0.06 eV, and k-points that span 60 Å or more. In its fixed potential we took the bands and their slopes at 1434 k-points in r²SCAN, on a mesh that is 3 times as fine near the Fermi level. Our own script then continued each level linearly across its cell of that mesh, found the chemical potential at 300 K, and averaged the number of open channels over the electrons' energies. The bulk's values are calculated likewise, along the same direction. The nominal thickness is that of a layer that holds the conductor's atoms at the bulk's mean volume for an atom. The adsorption energy is over the bare film and half of a molecule of O2, at 0 K and with no zero-point energy, so a negative one binds. 1 fΩ m² is 10⁻¹⁵ Ω m², and one quantum is 77.5 µS.", "structure_found_by": "It's a flat cut through the crystal. It keeps r²SCAN's bulk lattice along its plane, in the shortest repeat. PBEsol relaxed all its atoms, both as cut and from a shaken start with no symmetry. The shaken one ended no lower, to within 4 meV, so r²SCAN then relaxed the other. Longer repeats and other packings weren't searched, so it needn't be the lowest form, and a real film might reconstruct or break up. One O atom in each 2 of those repeats was then set on the upper face at 6 places in turn, and the whole film was shaken and relaxed in PBEsol. Those ended up to 0.36 eV apart, and r²SCAN relaxed the lowest, in any symmetry that it nearly had and that cost it no energy. Other coverages, other orders and starts beneath the face weren't tried. The cover has one atom in every 2 repeats of the bare film, or 7.7 per nm². It's perfectly ordered, so it changes the bands but scatters nothing. Its atoms lie 2.7 Å apart, in rows that are 4.7 Å apart and run at 60° to [11-20] and 30° to [1-100]. r²SCAN's relaxation has 0.1 eV of smearing, and k-points that span 40 Å or more. With those it also tried a start with parallel moments and one with mixed signs. No moment of 0.1 μB stayed that lowers the cell by 3 meV, so the final runs start with no spin.", "tests": "Our sums gave free electrons' exact conductance within 1% in one, two and three dimensions, but they can miscount at a node or a small gap, usually upwards, unless the mesh there is very fine. Several metals' bulk conductances are within about 1% of those that a second code, our DFT code, gave by another method, and CoSi's and CuAl2's within 3%. A finer mesh moved most tested bulks' by at most about 1%. In seven films, of Cu, Ru, Mo, NiAl, MoP, CoSi and NbAs, a cutoff of 600 eV, 5 Å more vacuum, denser k-points or a finer mesh for the bands moved r²SCAN's conductance by at most 1.1%, its excess energy by 0.4% and its work function by 0.03 eV (0.7%). ", "lab_check": "The conductance hasn't been checked against measurements. The work functions missed our check, on 24 clean faces of ten elements, in films of 1.5 nm or more, against Derry, Kern and Worth's recommended values (as arXiv:1902.07811 quotes them). On average r²SCAN's were 0.28 eV (5.9%) off, PBEsol's 0.20 eV (4.2%) and RPBE's 0.41 eV (8.7%), mostly too low, where our mark was 5%. Their changes between faces were 38 to 43% off, against a mark of 35%, though about 89% had the right sign.", "results": {"r²SCAN": {"ballistic_conductance_along": {"[11-20]": {"in_quanta_of_2e2_over_h_per_nm_of_width": 14.5, "per_area_of_the_cross_section_per_fOhm_m2": 1.04, "the_bulk's_per_fOhm_m2": 1.17, "over_the_bulk's": 0.886, "over_the_bare_film's": 0.662, "quanta_with_the_chemical_potential_shifted_by_eV": {"-0.2": 14.5, "-0.1": 14.5, "+0.1": 15.5, "+0.2": 16.1}, "conductivity_over_the_bulk's_if_all_states_had_one_lifetime": 0.618}, "[1-100]": {"in_quanta_of_2e2_over_h_per_nm_of_width": 16.5, "per_area_of_the_cross_section_per_fOhm_m2": 1.18, "the_bulk's_per_fOhm_m2": 1.12, "over_the_bulk's": 1.05, "over_the_bare_film's": 0.759, "quanta_with_the_chemical_potential_shifted_by_eV": {"-0.2": 16.4, "-0.1": 16.8, "+0.1": 16.7, "+0.2": 17.1}, "conductivity_over_the_bulk's_if_all_states_had_one_lifetime": 0.751}}, "density_of_states_at_the_chemical_potential_per_eV_and_atom_of_the_conductor": 0.72, "the_bulk's_density_of_states": 0.577, "mean_of_the_two_faces'_work_functions_eV": 5.5, "adsorption_energy_eV_per_atom": -2.71}, "PBEsol": {"lengths_scaled_by": 0.9967, "ballistic_conductance_along": {"[11-20]": {"in_quanta_of_2e2_over_h_per_nm_of_width": 14.8, "per_area_of_the_cross_section_per_fOhm_m2": 1.06, "the_bulk's_per_fOhm_m2": 1.19, "over_the_bulk's": 0.895, "over_the_bare_film's": 0.667, "quanta_with_the_chemical_potential_shifted_by_eV": {"-0.2": 14.6, "-0.1": 14.7, "+0.1": 15.7, "+0.2": 16.1}, "conductivity_over_the_bulk's_if_all_states_had_one_lifetime": 0.62}, "[1-100]": {"in_quanta_of_2e2_over_h_per_nm_of_width": 16.7, "per_area_of_the_cross_section_per_fOhm_m2": 1.2, "the_bulk's_per_fOhm_m2": 1.14, "over_the_bulk's": 1.06, "over_the_bare_film's": 0.761, "quanta_with_the_chemical_potential_shifted_by_eV": {"-0.2": 16.6, "-0.1": 17.0, "+0.1": 16.8, "+0.2": 17.2}, "conductivity_over_the_bulk's_if_all_states_had_one_lifetime": 0.749}}, "density_of_states_at_the_chemical_potential_per_eV_and_atom_of_the_conductor": 0.758, "the_bulk's_density_of_states": 0.59, "mean_of_the_two_faces'_work_functions_eV": 5.52, "adsorption_energy_eV_per_atom": -2.81}, "RPBE": {"lengths_scaled_by": 1.0085, "ballistic_conductance_along": {"[11-20]": {"in_quanta_of_2e2_over_h_per_nm_of_width": 14.7, "per_area_of_the_cross_section_per_fOhm_m2": 1.04, "the_bulk's_per_fOhm_m2": 1.17, "over_the_bulk's": 0.892, "over_the_bare_film's": 0.67, "quanta_with_the_chemical_potential_shifted_by_eV": {"-0.2": 14.4, "-0.1": 14.6, "+0.1": 15.7, "+0.2": 16.0}, "conductivity_over_the_bulk's_if_all_states_had_one_lifetime": 0.618}, "[1-100]": {"in_quanta_of_2e2_over_h_per_nm_of_width": 16.5, "per_area_of_the_cross_section_per_fOhm_m2": 1.18, "the_bulk's_per_fOhm_m2": 1.12, "over_the_bulk's": 1.05, "over_the_bare_film's": 0.763, "quanta_with_the_chemical_potential_shifted_by_eV": {"-0.2": 16.3, "-0.1": 16.9, "+0.1": 16.7, "+0.2": 17.1}, "conductivity_over_the_bulk's_if_all_states_had_one_lifetime": 0.745}}, "density_of_states_at_the_chemical_potential_per_eV_and_atom_of_the_conductor": 0.794, "the_bulk's_density_of_states": 0.629, "mean_of_the_two_faces'_work_functions_eV": 5.29, "adsorption_energy_eV_per_atom": -2.28}, "PBEsol+SOC": {"lengths_scaled_by": 0.9967, "ballistic_conductance_along": {"[11-20]": {"in_quanta_of_2e2_over_h_per_nm_of_width": 14.0, "per_area_of_the_cross_section_per_fOhm_m2": 1.01, "the_bulk's_per_fOhm_m2": 1.13, "over_the_bulk's": 0.893, "over_the_bare_film's": 0.669, "quanta_with_the_chemical_potential_shifted_by_eV": {"-0.2": 13.1, "-0.1": 13.8, "+0.1": 14.7, "+0.2": 15.4}, "conductivity_over_the_bulk's_if_all_states_had_one_lifetime": 0.591}, "[1-100]": {"in_quanta_of_2e2_over_h_per_nm_of_width": 16.2, "per_area_of_the_cross_section_per_fOhm_m2": 1.17, "the_bulk's_per_fOhm_m2": 1.09, "over_the_bulk's": 1.07, "over_the_bare_film's": 0.773, "quanta_with_the_chemical_potential_shifted_by_eV": {"-0.2": 15.3, "-0.1": 16.1, "+0.1": 16.2, "+0.2": 16.6}, "conductivity_over_the_bulk's_if_all_states_had_one_lifetime": 0.736}}, "density_of_states_at_the_chemical_potential_per_eV_and_atom_of_the_conductor": 0.806, "the_bulk's_density_of_states": 0.603}}, "agreement_on_the_conductance_per_area": {"[11-20]": {"range_across_methods_as_percent_of_their_mean": 5, "it_is": "below the bulk's in every method"}, "[1-100]": {"range_across_methods_as_percent_of_their_mean": 3, "it_is": "above the bulk's in every method"}}, "inside_the_film": {"about": "In r²SCAN. The shares of the conductance along [11-20] weigh each state by its projections on the atoms' spheres, which favour d orbitals.", "layers": 5, "spacings_of_the_top_layers_in_the_bulk_and_here_A": [[2.16, 2.126], [2.16, 2.189], [2.16, 2.168]], "the_cover": {"atoms_per_nm2": 7.7, "height_over_the_conductor's_highest_atom_A": 1.21, "bonds_within_1.25_times_its_shortest_A": {"Os": [2.02, 2.05, 2.05]}, "percent_of_the_conductance": 1.3}, "percent_of_the_conductance_by_layer_from_the_top": [["Os2", 21.1], ["Os2", 19.1], ["Os2", 17.2], ["Os2", 16.6], ["Os2", 24.7]]}, "structure_in_r²SCAN": {"repeat_A": [[4.1108, 2.3734, 0.0], [-1.3703, 2.3734, 0.0]], "currents'_directions": {"[11-20]": [1.0, 0.0, 0.0], "[1-100]": [0.0, -1.0, 0.0]}, "atoms_A": [["Os", 1.363, 0.821, 7.535], ["Os", 2.725, 1.607, 9.596], ["Os", 1.356, 0.817, 11.756], ["Os", 2.735, 1.613, 13.957], ["Os", 1.295, 0.782, 16.06], ["Os", 2.7, 3.175, 7.537], ["Os", 4.082, 3.973, 9.62], ["Os", 2.715, 3.184, 11.797], ["Os", 4.085, 3.975, 13.973], ["Os", 2.778, 3.22, 16.123], ["O", 2.661, 1.57, 17.329]]}, "run_times": ["r²SCAN relaxation of a bulk crystal, in VASP, 2 runs (2 atoms): 18 to 80 s each on 16 vCPUs (AMD EPYC, Intel Xeon).", "r²SCAN bands of a bulk crystal, in VASP (2 atoms): 145 s on 16 vCPUs (AMD EPYC).", "PBEsol relaxation of a bulk crystal, in VASP, 2 runs (2 atoms): 9 to 31 s each on 16 vCPUs (AMD EPYC, Intel Xeon).", "PBEsol bands of a bulk crystal, in VASP (2 atoms): 44 s on 16 vCPUs (Intel Xeon).", "RPBE relaxation of a bulk crystal, in VASP, 2 runs (2 atoms): 13 to 30 s each on 16 vCPUs (AMD EPYC, Intel Xeon).", "RPBE bands of a bulk crystal, in VASP (2 atoms): 77 s on 16 vCPUs (AMD EPYC).", "PBEsol bands with spin–orbit coupling of a bulk crystal, in VASP (2 atoms): 180 s on 16 vCPUs (Intel Xeon).", "PBEsol relaxation of a film, in VASP, 9 runs (5 to 11 atoms): 41 to 1,003 s each on 16 vCPUs (AMD EPYC, Intel Xeon).", "r²SCAN relaxation of a film, in VASP, 2 runs (5 to 11 atoms): 112 to 693 s each on 16 vCPUs (AMD EPYC).", "r²SCAN single point of a film, in VASP, 5 runs (5 to 11 atoms): 75 to 958 s each on 16 vCPUs (AMD EPYC, Intel Xeon).", "r²SCAN bands of a film, in VASP, 2 runs (5 to 11 atoms): 1,049 to 5,436 s each on 16 vCPUs (AMD EPYC, Intel Xeon).", "r²SCAN single point of a bulk crystal, in VASP (2 atoms): 44 s on 16 vCPUs (Intel Xeon).", "PBEsol bands of a film, in VASP, 2 runs (5 to 11 atoms): 413 to 3,439 s each on 16 vCPUs (AMD EPYC).", "PBEsol single point of a bulk crystal, in VASP (2 atoms): 14 s on 16 vCPUs (Intel Xeon).", "RPBE bands of a film, in VASP, 2 runs (5 to 11 atoms): 708 to 2,619 s each on 16 vCPUs (AMD EPYC, Intel Xeon).", "RPBE single point of a bulk crystal, in VASP (2 atoms): 15 s on 16 vCPUs (AMD EPYC).", "PBEsol bands with spin–orbit coupling of a film, in VASP, 2 runs (5 to 11 atoms): 2,361 to 16,696 s each on 16 vCPUs (AMD EPYC).", "PBEsol relaxation of a film, in VASP, which ended unfinished (11 atoms): 1,228 s on 16 vCPUs (AMD EPYC).", "r²SCAN relaxation of a molecule, in VASP, 2 runs (2 atoms): 24 to 63 s each on 16 vCPUs (AMD EPYC).", "r²SCAN single point of a molecule, in VASP (2 atoms): 34 s on 16 vCPUs (AMD EPYC).", "PBEsol single point of a film, in VASP (5 atoms): 65 s on 16 vCPUs (AMD EPYC).", "PBEsol relaxation of a molecule, in VASP, 2 runs (2 atoms): 14 to 30 s each on 16 vCPUs (AMD EPYC).", "PBEsol single point of a molecule, in VASP (2 atoms): 14 s on 16 vCPUs (AMD EPYC).", "RPBE single point of a film, in VASP (5 atoms): 53 s on 16 vCPUs (AMD EPYC).", "RPBE relaxation of a molecule, in VASP, 2 runs (2 atoms): 17 to 28 s each on 16 vCPUs (AMD EPYC).", "RPBE single point of a molecule, in VASP (2 atoms): 13 s on 16 vCPUs (AMD EPYC)."]}